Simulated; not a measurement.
{"material": "amorphous SiO₂/largely crystalline HfO₂ with an oxide layer of 50% Pa and 50% Ti, at 3.6×10¹⁴ cations/cm²", "family": "thinner and thicker dipole layers between amorphous silica and largely crystalline hafnia", "design": {"dopant": "Pa", "codopant": "Ti", "share": 50, "cations": 4}, "added_cations_1e14_per_cm2": {"Pa": 1.81, "Ti": 1.81}, "method": "Learned potentials made this structure. NEP89 quenched the two films, and PET-MAD relaxed them, and then, with every mass set to 25 u, melted the middle of the stack at 5000 K, held it at 3200 K for 4.5 ps, cooled it to 1400 K in 9 ps and then to 100 K, and relaxed it. r²SCAN at 500 eV (PAW, Γ point, dipole correction) then relaxed it for up to 12 steps, towards 0.12 eV/Å. Atoms tagged 0 stayed where the potentials put them, and those tagged 2 moved as one body. The undoped stacks' and crystalline oxides' values were calculated beforehand in the DFT code, with the same PAW files. A threshold shift is the vacuum step of a blank, which is the same stack with a layer of HfO₂, less this stack's. The blank's layer has as many cations as this one. What HSE06 adds to the blank is taken from a blank with eight. No cell was tested for whether bonds still join the silica to the hafnia.", "check_against_measurements": "At this dose the method failed its check. With La, Al and Y, mean shifts from the blank were 0.165 V off, where predicting no shift gives 0.166, though the three came out in the measured order. From the stack with no layer, which wasn't the check's zero, they were 0.05 V off. The measured values were interpolated or scaled from other doses, and the other elements and quantities are unchecked at this one. No measured shift was compared for Pa. Measured with Ti alone, in other stacks: about +0.25 V for 1 nm of its oxide (Maeng et al., Applied Physics Letters 96, 082905, 2010).", "limits": "There is no silicon channel, gate metal or fixed charge, and the layer was put at the interface by hand. The potentials have no explicit long-range electrostatics. PET-MAD's energies favour large dipoles more than r²SCAN's do, so it probably exaggerates differences between layers. The slab's free faces can set its gap. The melt's height is fixed by an assumed volume for each oxide, which the added thickness mostly repeats.", "note": "This is one small glass. Its step scatters from glass to glass by 0.6 to 1.2 V, depending on the layer, so only the mean of many is a prediction. A state's shares are as the DFT code divides it among the atoms, and another division would give other shares.", "zero_of_the_shifts": "The blank only adds HfO₂ to HfO₂, which should shift nothing, yet its vacuum step lies 0.21 ± 0.05 V from that of the stack with no layer, for an unknown cause. So the zero of these shifts is unsure by about that much, and those from the blank were mostly more negative than the measured ones. This layer's mean shift is negative from the blank and positive from the stack with no layer, so the calculation doesn't show which way it moves a threshold.", "threshold_shift_of_all_cells_V": {"mean": -0.113, "standard_error": 0.058, "cells": 128, "mean_from_the_stack_with_no_layer": 0.1}, "r2SCAN": {"vacuum_step_hafnia_less_silica_eV": -2.096, "slab_gap_eV": 2.86, "highest_filled_state_shares": {"O": 0.96, "Si": 0.03, "Hf": 0.01, "Pa": 0.0, "Ti": 0.0}, "lowest_empty_state_shares": {"O": 0.09, "Si": 0.0, "Hf": 0.01, "Pa": 0.87, "Ti": 0.02}, "threshold_shift_V": 0.564, "largest_force_left_eV_per_angstrom": 0.076, "dopants": {"Pa": {"effective_coordination_number": 5.76, "oxygen_bond_angstrom": 2.184, "share_of_its_oxygens_on_Si": 0.18, "share_of_its_oxygens_on_Hf": 0.82}, "Ti": {"effective_coordination_number": 4.9, "oxygen_bond_angstrom": 1.908, "share_of_its_oxygens_on_Si": 0.45, "share_of_its_oxygens_on_Hf": 0.64}}, "Si_O_Si_bridges": 41, "oxygens_on_one_Si": 14, "O_O_bonds": 0}, "structure_from_the_learned_potentials": {"cell_angstrom": [10.5, 10.5, 28.0], "elements": "O O O O O O Si O Si Si Si O O O O O Si Si Si O O O O O O Si Si Si O O O Si O O O O Si O O O O Si O O O O Si Si O O Si Si O O Si O O O O O Si Si Si Si O O O Si O O O Si O O Hf O O Hf Hf Hf O O O Hf O O O O Hf O O O Hf O O Hf O O O O Hf O Hf O O Hf O O O O O O Hf Hf Hf O Hf Hf O O O Hf Hf O Hf O O O Hf O Hf O O O O O O O O Hf Hf O O Hf O O O O Pa O O Ti Pa Ti O O O", "tags": "0100011001001011101011011001110111101000011011110111000011000001101010102222111211211221221221212221112212222111221111111222111212112121212222111111111111111", "positions_angstrom": [[2.609, 7.785, 8.261], [7.105, 6.291, 12.501], [5.663, 5.964, 8.478], [4.306, 8.141, 6.312], [8.296, 1.01, 6.149], [8.49, 8.383, 11.64], [9.644, 2.321, 15.291], [8.242, 5.737, 7.473], [5.286, 4.387, 8.412], [10.309, 4.564, 11.254], [10.488, 8.053, 6.426], [6.395, 3.799, 7.402], [4.156, 3.099, 11.984], [2.153, 3.563, 5.692], [5.435, 3.736, 9.851], [1.287, 9.818, 9.372], [4.505, 3.314, 13.561], [8.825, 5.439, 5.986], [1.289, 8.221, 9.092], [3.838, 4.085, 7.75], [4.944, 1.16, 10.238], [3.198, 3.829, 14.353], [0.274, 1.742, 5.982], [0.146, 3.858, 12.65], [2.997, 8.148, 14.814], [6.728, 1.001, 6.479], [0.624, 3.317, 6.227], [4.06, 7.999, 13.558], [7.65, 6.789, 9.818], [9.586, 0.095, 10.689], [6.477, 1.127, 8.107], [5.811, 0.201, 9.26], [1.738, 5.994, 12.684], [6.999, 10.002, 10.133], [6.693, 2.444, 11.798], [6.797, 8.0, 7.497], [0.483, 3.386, 9.355], [1.538, 8.068, 5.909], [9.853, 0.628, 8.177], [2.889, 5.972, 6.237], [6.051, 10.086, 6.056], [1.698, 7.469, 12.086], [0.97, 1.874, 9.72], [4.785, 4.361, 5.333], [4.844, 6.619, 13.881], [1.177, 4.554, 10.275], [5.311, 2.582, 10.958], [0.173, 0.472, 9.548], [9.567, 6.902, 5.688], [9.525, 3.605, 10.124], [8.207, 9.924, 11.238], [8.152, 6.831, 11.358], [9.976, 4.324, 5.657], [4.895, 9.647, 8.377], [7.15, 6.618, 8.29], [6.222, 2.207, 5.496], [0.776, 8.392, 13.126], [1.199, 7.539, 10.546], [7.487, 4.775, 5.223], [0.604, 3.731, 7.781], [3.409, 4.463, 6.216], [5.507, 8.925, 7.059], [6.265, 3.812, 5.782], [6.276, 5.844, 13.831], [3.23, 8.05, 12.173], [0.049, 7.833, 8.078], [8.604, 2.57, 14.079], [2.859, 7.511, 6.677], [9.489, 5.937, 11.484], [9.984, 9.557, 6.078], [10.391, 0.875, 15.399], [9.77, 0.587, 6.57], [8.857, 3.66, 20.762], [1.864, 8.911, 20.769], [7.107, 10.324, 21.248], [3.607, 1.265, 22.777], [0.101, 4.8, 19.052], [5.134, 0.077, 14.966], [1.78, 3.375, 18.694], [5.359, 2.412, 22.35], [8.838, 10.197, 17.343], [7.071, 6.078, 15.249], [3.612, 8.956, 22.728], [0.098, 0.811, 17.466], [1.554, 9.802, 17.073], [1.86, 6.189, 20.96], [7.11, 6.515, 22.772], [0.103, 7.433, 18.882], [7.109, 5.074, 21.246], [1.86, 3.661, 20.765], [9.806, 7.906, 16.56], [5.362, 3.658, 20.764], [3.608, 10.324, 21.251], [7.03, 9.992, 19.095], [8.859, 8.908, 20.766], [5.477, 8.615, 18.568], [0.11, 6.515, 22.774], [5.358, 0.937, 20.962], [7.109, 1.266, 22.772], [10.45, 2.307, 18.878], [1.859, 8.615, 18.717], [5.217, 1.859, 13.939], [8.858, 2.412, 22.348], [3.61, 3.706, 22.722], [3.688, 7.543, 18.831], [1.861, 7.66, 22.352], [1.859, 0.938, 20.961], [0.108, 1.266, 22.775], [3.611, 6.513, 22.773], [1.893, 7.303, 17.111], [7.329, 7.478, 18.321], [7.784, 0.165, 12.618], [0.109, 10.325, 21.25], [3.609, 5.074, 21.246], [8.967, 8.668, 18.621], [5.458, 9.91, 16.997], [8.814, 3.6, 18.614], [1.316, 4.59, 14.062], [5.297, 1.922, 17.183], [1.825, 1.918, 17.293], [7.042, 0.74, 15.263], [5.36, 7.661, 22.348], [1.859, 2.411, 22.35], [0.108, 8.957, 22.726], [5.41, 3.374, 18.673], [5.51, 4.687, 17.055], [3.6, 2.387, 18.981], [8.859, 0.936, 20.96], [3.544, 0.896, 17.497], [5.357, 8.909, 20.763], [7.134, 0.832, 17.33], [7.061, 4.807, 19.08], [5.36, 6.186, 20.958], [0.171, 3.545, 15.38], [7.107, 8.957, 22.722], [1.881, 4.754, 17.174], [7.109, 3.708, 22.724], [3.701, 4.87, 19.058], [0.106, 3.708, 22.721], [0.109, 5.076, 21.247], [8.86, 7.661, 22.351], [8.86, 6.188, 20.96], [0.168, 10.016, 19.156], [0.138, 6.045, 17.267], [8.76, 5.177, 17.199], [0.693, 6.212, 15.194], [3.572, 10.038, 19.036], [3.375, 0.523, 15.555], [3.67, 6.006, 17.18], [8.846, 2.296, 16.809], [5.805, 4.291, 13.779], [6.982, 5.944, 17.089], [0.91, 8.475, 15.224], [7.214, 1.678, 13.404], [5.124, 9.197, 13.599], [5.36, 7.207, 16.972], [7.218, 2.279, 18.794]]}, "structure_after_r2SCAN": {"cell_angstrom": [10.5, 10.5, 28.0], "elements": "O O O O O O Si O Si Si Si O O O O O Si Si Si O O O O O O Si Si Si O O O Si O O O O Si O O O O Si O O O O Si Si O O Si Si O O Si O O O O O Si Si Si Si O O O Si O O O Si O O Hf O O Hf Hf Hf O O O Hf O O O O Hf O O O Hf O O Hf O O O O Hf O Hf O O Hf O O O O O O Hf Hf Hf O Hf Hf O O O Hf Hf O Hf O O O Hf O Hf O O O O O O O O Hf Hf O O Hf O O O O Pa O O Ti Pa Ti O O O", "tags": "0100011001001011101011011001110111101000011011110111000011000001101010102222111211211221221221212221112212222111221111111222111212112121212222111111111111111", "positions_angstrom": [[2.609, 7.785, 8.261], [7.068, 6.272, 12.411], [5.663, 5.964, 8.478], [4.306, 8.141, 6.312], [8.296, 1.01, 6.149], [8.465, 8.391, 11.649], [9.526, 2.572, 15.173], [8.242, 5.737, 7.473], [5.286, 4.387, 8.412], [10.295, 4.562, 11.232], [10.488, 8.053, 6.426], [6.395, 3.799, 7.402], [4.083, 3.101, 11.91], [2.153, 3.563, 5.692], [5.427, 3.744, 9.843], [1.294, 9.818, 9.372], [4.463, 3.319, 13.472], [8.825, 5.439, 5.986], [1.288, 8.229, 9.066], [3.838, 4.085, 7.75], [4.884, 1.146, 10.201], [3.171, 3.852, 14.285], [0.274, 1.742, 5.982], [0.17, 3.857, 12.633], [3.003, 8.081, 14.744], [6.728, 1.001, 6.479], [0.624, 3.317, 6.227], [4.065, 7.963, 13.487], [7.685, 6.801, 9.796], [9.595, 0.075, 10.675], [6.477, 1.127, 8.107], [5.804, 0.202, 9.251], [1.778, 5.996, 12.631], [6.982, 10.017, 10.147], [6.642, 2.431, 11.72], [6.797, 8.0, 7.497], [0.474, 3.382, 9.348], [1.538, 8.068, 5.909], [9.853, 0.628, 8.177], [2.889, 5.972, 6.237], [6.051, 10.086, 6.056], [1.741, 7.456, 11.994], [0.964, 1.876, 9.73], [4.785, 4.361, 5.333], [4.816, 6.57, 13.808], [1.158, 4.559, 10.264], [5.25, 2.568, 10.905], [0.177, 0.472, 9.54], [9.567, 6.902, 5.688], [9.512, 3.599, 10.12], [8.206, 9.937, 11.227], [8.158, 6.839, 11.332], [9.976, 4.324, 5.657], [4.895, 9.647, 8.377], [7.15, 6.618, 8.29], [6.222, 2.207, 5.496], [0.849, 8.434, 12.999], [1.191, 7.495, 10.49], [7.487, 4.775, 5.223], [0.604, 3.731, 7.781], [3.409, 4.463, 6.216], [5.507, 8.925, 7.059], [6.265, 3.812, 5.782], [6.259, 5.819, 13.736], [3.274, 8.02, 12.078], [0.049, 7.833, 8.078], [8.495, 2.806, 13.963], [2.859, 7.511, 6.677], [9.495, 5.942, 11.506], [9.984, 9.557, 6.078], [10.322, 1.155, 15.223], [9.77, 0.587, 6.57], [8.812, 3.781, 20.554], [1.82, 9.032, 20.561], [7.063, 10.446, 21.04], [3.563, 1.386, 22.569], [0.092, 4.917, 18.842], [5.123, 0.095, 14.822], [1.776, 3.517, 18.473], [5.314, 2.533, 22.142], [8.815, 10.356, 17.158], [7.07, 6.112, 15.122], [3.568, 9.077, 22.52], [0.073, 0.96, 17.253], [1.474, 9.913, 16.852], [1.816, 6.31, 20.752], [7.066, 6.637, 22.564], [0.049, 7.542, 18.722], [7.064, 5.196, 21.038], [1.815, 3.782, 20.557], [9.758, 8.018, 16.419], [5.318, 3.779, 20.556], [3.564, 10.445, 21.043], [6.986, 10.121, 18.901], [8.814, 9.03, 20.558], [5.449, 8.734, 18.391], [0.066, 6.637, 22.566], [5.313, 1.059, 20.754], [7.065, 1.387, 22.564], [10.419, 2.446, 18.648], [1.789, 8.746, 18.518], [5.17, 1.865, 13.824], [8.814, 2.534, 22.14], [3.566, 3.828, 22.514], [3.635, 7.657, 18.588], [1.817, 7.781, 22.144], [1.815, 1.06, 20.753], [0.064, 1.388, 22.567], [3.566, 6.635, 22.565], [1.803, 7.423, 16.938], [7.292, 7.618, 18.16], [7.832, 0.211, 12.604], [0.065, 10.447, 21.042], [3.565, 5.196, 21.038], [8.946, 8.793, 18.402], [5.418, 10.031, 16.844], [8.762, 3.717, 18.43], [1.303, 4.652, 14.009], [5.258, 2.054, 16.989], [1.82, 2.047, 17.089], [7.015, 0.822, 15.132], [5.316, 7.782, 22.14], [1.815, 2.533, 22.142], [0.064, 9.078, 22.518], [5.345, 3.502, 18.47], [5.414, 4.837, 16.872], [3.564, 2.491, 18.804], [8.815, 1.057, 20.752], [3.526, 1.008, 17.303], [5.313, 9.031, 20.555], [7.094, 0.97, 17.184], [6.986, 4.957, 18.865], [5.316, 6.308, 20.75], [0.012, 3.823, 15.386], [7.062, 9.079, 22.514], [1.878, 4.892, 16.921], [7.065, 3.83, 22.516], [3.615, 4.987, 18.828], [0.062, 3.829, 22.513], [0.064, 5.197, 21.039], [8.815, 7.782, 22.143], [8.816, 6.309, 20.752], [0.14, 10.146, 18.951], [0.074, 6.132, 17.084], [8.703, 5.323, 17.073], [0.629, 6.374, 15.011], [3.514, 10.149, 18.836], [3.356, 0.534, 15.383], [3.618, 6.185, 16.96], [8.701, 2.467, 16.658], [5.782, 4.271, 13.684], [6.915, 6.055, 16.97], [0.879, 8.531, 15.073], [7.196, 1.741, 13.32], [5.14, 9.15, 13.527], [5.349, 7.334, 16.799], [7.147, 2.423, 18.651]]}, "run_times": ["melt and quench of 2 cells with the learned potential PET-MAD, 64 runs (157 atoms): 2,881 to 5,072 s each on 4 vCPUs (AMD EPYC, Intel Xeon).", "r²SCAN relaxation, 128 runs (157 atoms): 194 to 1,286 s each on 16 vCPUs (AMD EPYC, Intel Xeon).", "HSE06 single point, 4 runs (157 atoms): 409 to 692 s each on 16 vCPUs (AMD EPYC)."]}